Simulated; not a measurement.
{"reaction": "YH3 + H2O → YH2(OH) + H2", "what": "Exchange of H in yttrium trihydride with H2O, in the gas", "ligands": {"OH": "hydroxo"}, "about": "Each species is calculated as one uncharged molecule in vacuum, in its lowest form found, whatever its form in a real solid, liquid or vapour. Molecules are chosen to fill series, and some have never been made.", "series": ["Exchange of H in MH3 with H2O, in the gas", "Exchange of X in YX3 with H2O, in the gas"], "method": {"program": "The DFT code, in Gaussian basis sets, with all electrons and scalar relativity (X2C).", "structures": "Shapes, conformers and spins were searched with the learned potential OrbMol-v2. The lowest few of each spin were then relaxed in PBE0-D3(BJ), which also gave the harmonic vibrations. That used x2c-TZVPPall on C and H, and the energies' basis on other atoms.", "energies": "Single points on those structures, each with a search for lower electronic states, in x2c-TZVPPall (quadruple zeta from K on) with added diffuse functions, and with no counterpoise correction. Open shells are unrestricted, and so is a singlet where that lowers it. Each species has the spin that is lowest in ωB97M-V, which is the main method. ωB97M(2) is a double hybrid.", "CCSD(T)": "On restricted Hartree–Fock orbitals, in x2c-TZVPPall, plus MP2's change on going to x2c-QZVPPall with added diffuse functions. Hf to Hg instead have cc-pwCVTZ-PP and cc-pwCVQZ-PP, with core potentials. The valence is correlated, with any shells just under it, and the rest is frozen. It isn't extrapolated to a complete basis.", "thermal_terms": "An ideal gas at 1 bar, of rigid rotors with PBE0-D3(BJ)'s unscaled harmonic vibrations. The entropy of modes under about 100 cm⁻¹ is damped by Grimme's formula. Only one conformer counts, so entropies and free energies of floppy molecules are rough. All the methods share these terms, and the spin–orbit shift.", "charges_and_bond_orders": "Intrinsic charges and spin populations come from the DFT code's own form of intrinsic atomic orbitals, and bond orders are Wiberg–Mayer indices in similar orbitals.", "spin_orbit_coupling": "Its shift is that of self-consistent two-component PBE0, in a triple-zeta basis with spin–orbit core potentials on heavy atoms. A light degenerate radical has its first-order lowering instead, and a free F, Cl or Br atom has its hydride's shift plus that lowering (an atom's from the DFT code's built-in PBE atom)."}, "check_against_measurements": "This reaction counts as unchecked, as the check had too few cases like it. On 30 measured exchange enthalpies (nearly all the mean, per ligand, of replacing all of a centre's halides, methyls or hydrides with HF or water), ωB97M-V is off by a mean of 5 kJ/mol (11%), and passes the marks that were set beforehand.", "check_of_the_search": "Of 139 random reactions that were searched again, with 2.5 times the effort and other random starts, 0 of 263 species and 2 of 32 saddles came out over 4 kJ/mol lower. The largest fall in a barrier was 41 kJ/mol (13%). The reaction enthalpies moved by a mean of 0.1 kJ/mol (0.04%). That leaves out 1 whose repeat hadn't ended.", "products_less_reactants": {"enthalpy_at_298_K_kJ_per_mol": {"ωB97M-V": -188.2, "PBE0-D3(BJ)": -182.3, "r²SCAN-D4": -194.0, "ωB97M(2)": -192.4, "CCSD(T)": -190.1}, "agreement": "The 5 values agree on its sign. They span 12 kJ/mol, or 6% of ωB97M-V's.", "its_parts_kJ_per_mol": {"ωB97M-V electronic energy": -180.5, "spin–orbit shift": 0.0, "PBE0-D3(BJ) zero-point energy": -9.6, "heating to 298 K": 2.0}, "PBE0-D3(BJ)_entropy_at_298_K_J_per_mol_K": -12, "ωB97M-V_Gibbs_energy_at_1_bar_kJ_per_mol": {"298 K": -185, "500 K": -183, "700 K": -183}, "D3(BJ)_dispersion's_part_of_PBE0's_value_kJ_per_mol": -1.0}, "barrier": {"path": "One step, in the reactant's spin, in which one molecule of the co-reactant binds to the centre, and passes a hydrogen to the leaving ligand's donor atom. No other mechanism was searched, and one may be faster. Any complex of the two reactants isn't calculated here. Where a Lewis acid meets a base such as NH3 or H2O, the barrier from their complex can be higher by 100 kJ/mol or more.", "search": "It's the lowest found in 16 tries with the learned potential OrbMol-v2, refined in PBE0-D3(BJ). It was followed downhill to both sides in PBE0-D3(BJ) too.", "check_against_measurements": "This kind of step is unchecked, as the check had no such case. A check on 9 measured activation energies (of β-hydride elimination from alkyls of B, Al and Ga, and of the decay of SiH4, Si2H6 and GeH4) missed its marks, as only 5 gave a saddle in PBE0. With ωB97M-V added for such saddles, 9 of the same cases give one, and ωB97M-V is off by a mean of 10 kJ/mol (6.3%), and most on Si2H6, whose saddle lies under its products. Its changes between like molecules are 83% off, and too few are clear for a verdict.", "notes": ["The saddle lies below the separate reactants, which first bind to each other."], "from_the_separate_reactants_to_the_saddle_without_tunnelling": {"enthalpy_at_298_K_kJ_per_mol": {"ωB97M-V": -108.7, "PBE0-D3(BJ)": -116.2, "r²SCAN-D4": -124.9, "ωB97M(2)": -110.4, "CCSD(T)": -108.7}, "agreement": "The 5 values agree on its sign. They span 16 kJ/mol, or 15% of ωB97M-V's.", "its_parts_kJ_per_mol": {"ωB97M-V electronic energy": -105.0, "spin–orbit shift": 0.0, "PBE0-D3(BJ) zero-point energy": 2.7, "heating to 298 K": -6.5}, "PBE0-D3(BJ)_entropy_at_298_K_J_per_mol_K": -133, "ωB97M-V_Gibbs_energy_at_1_bar_kJ_per_mol": {"298 K": -69, "500 K": -42, "700 K": -15}, "D3(BJ)_dispersion's_part_of_PBE0's_value_kJ_per_mol": -3.8}, "saddle_in_PBE0-D3(BJ)": {"imaginary_wavenumber_cm⁻¹": 649, "breaking": [{"bond": "O–H", "length_Å": 1.123, "order": 0.48}, {"bond": "Y–H", "length_Å": 2.121, "order": 0.46}], "forming": [{"bond": "H–H", "length_Å": 1.196, "order": 0.32}, {"bond": "Y–O", "length_Å": 2.218, "order": 0.51}], "moving_hydrogen's_intrinsic_charge_e": 0.3, "centre's_intrinsic_charge_e": 1.25, "atoms_Å": "Y 0.000 0.000 0.000; H -1.314 -0.769 -1.477; H 1.944 -0.016 -0.397; H -0.647 1.482 1.144; O -0.946 -1.971 0.374; H -1.298 -1.616 -0.632; H -0.766 -2.911 0.346"}}, "rates": {"method": "Transition-state theory for this one path, with no tunnelling or recrossing, for a free precursor molecule in 100 Pa of the co-reactant. It's capped where the step or its reverse would outrun the collisions of hard spheres 5 Å across. Where the two bind by over about 90 kJ/mol, most of the precursor can be held as their complex, and reacts more slowly than this. It's the forward rate alone, in the high-pressure limit, so a small molecule at a reactor's pressure can be far slower, and a surface far faster. The rates aren't checked against measurements, and an error of 10 kJ/mol changes one 8-fold at 300 °C. The methods share their entropies, whose error can be tenfold too, and isn't in the spread.", "200 °C": "In every method it's at the cap that the reactants' meeting sets, 10^7.0 per s, so the energies don't limit it.", "300 °C": "In every method it's at the cap that the reactants' meeting sets, 10^6.9 per s, so the energies don't limit it.", "400 °C": "In every method it's at the cap that the reactants' meeting sets, 10^6.9 per s, so the energies don't limit it."}, "species": [{"species": "YH3", "name": "yttrium trihydride", "formula": "H3Y", "spin": "singlet", "starts_relaxed": {"by the learned potential": 16, "by DFT, until clearly higher": 3}, "in_PBE0-D3(BJ)": {"bonds_to_the_centre": [{"ligand": "H", "count": 3, "distances_Å": {"Y–H": 1.976}, "bond_order": 0.82, "relaxed_force_constant_N_per_m": 123, "ligand's_intrinsic_charge_e": -0.42}], "angles_degrees": {"H–Y–H": [117]}, "centre's_charge_e": {"intrinsic": 1.27, "Bader": 2.02}, "dipole_moment_D": 2.59, "highest_filled_level_eV": -7.07, "orbital_gap_eV": 4.99, "zero_point_energy_kJ_per_mol": 34.2, "entropy_at_298_K_J_per_mol_K": 244, "strongest_harmonic_infrared_bands_[cm⁻¹,km/mol]": [[182, 793], [568, 240], [1444, 1676], [1517, 18]], "atoms_Å": "Y 0.000 0.000 0.000; H -1.207 -0.602 -1.443; H 1.940 -0.274 -0.264; H -0.555 1.581 1.047"}}, {"species": "H2O", "name": "water", "formula": "H2O", "smiles": "O", "spin": "singlet"}, {"species": "YH2(OH)", "name": "dihydrido(hydroxo)yttrium", "formula": "H3OY", "spin": "singlet", "starts_relaxed": {"by the learned potential": 24, "by DFT, until clearly higher": 3}, "in_PBE0-D3(BJ)": {"bonds_to_the_centre": [{"ligand": "H", "count": 2, "distances_Å": {"Y–H": 2.001}, "bond_order": 0.77, "relaxed_force_constant_N_per_m": 114, "ligand's_intrinsic_charge_e": -0.46}, {"ligand": "OH", "count": 1, "distances_Å": {"Y–O": 1.98}, "bond_order": 1.04, "relaxed_force_constant_N_per_m": 331, "ligand's_intrinsic_charge_e": -0.42}], "angles_degrees": {"H–Y–H": [118], "H–Y–O": [117]}, "centre's_charge_e": {"intrinsic": 1.33, "Bader": 2.11}, "dipole_moment_D": 3.15, "highest_filled_level_eV": -6.63, "orbital_gap_eV": 4.81, "zero_point_energy_kJ_per_mol": 54.9, "entropy_at_298_K_J_per_mol_K": 290, "strongest_harmonic_infrared_bands_[cm⁻¹,km/mol]": [[153, 519], [404, 221], [670, 345], [1410, 776], [1461, 267]], "atoms_Å": "Y 0.000 0.000 0.000; H -0.365 1.249 -1.521; H 1.902 -0.461 0.415; O -1.245 0.085 1.538; H -1.805 0.208 2.298"}}, {"species": "H2", "name": "hydrogen", "formula": "H2", "smiles": "[H][H]", "spin": "singlet"}], "run_times": ["search over shapes, conformers and spins, with the learned potential OrbMol-v2, 4 runs (2 to 5 atoms): 10 to 17 s each on 4 vCPUs (AMD EPYC).", "PBE0-D3(BJ) relaxations and vibrations, in the DFT code, 4 runs (2 to 5 atoms): 3 to 133 s each on 4 vCPUs (AMD EPYC).", "single points in four functionals, with PBE0's charges and bond orders, in the DFT code, 5 runs (2 to 7 atoms): 10 to 73 s each on 4 vCPUs (AMD EPYC).", "PBE0 single points without and with spin–orbit coupling, in the DFT code, 5 runs (2 to 7 atoms): 3 to 8 s each on 4 vCPUs (AMD EPYC).", "CCSD(T) in a triple-zeta basis, and MP2 in a quadruple-zeta one, in the DFT code, 3 runs (2 to 4 atoms): 3 to 10 s each on 4 vCPUs (AMD EPYC).", "CCSD(T) in a triple-zeta basis, and MP2 in a quadruple-zeta one, in the DFT code, 2 runs (5 to 7 atoms): 14 to 15 s each on 8 vCPUs (AMD EPYC).", "search for the saddle point, with the learned potential OrbMol-v2 (7 atoms): 73 s on 4 vCPUs (AMD EPYC).", "PBE0-D3(BJ) saddle search and vibrations, in the DFT code (7 atoms): 172 s on 4 vCPUs (AMD EPYC)."]}